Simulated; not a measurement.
{"reaction": "GaH2(OEt) → GaH2(OH) + C2H4", "what": "Loss of an alkene from OEt in ethoxodihydridogallium, in the gas", "ligands": {"OEt": "ethoxo", "OH": "hydroxo"}, "about": "Each species is calculated as one uncharged molecule in vacuum, in its lowest form found, whatever its form in a real solid, liquid or vapour. Molecules are chosen to fill series, and some have never been made.", "series": ["Loss of an alkene from OEt in MH2(OEt), in the gas", "Loss of an alkene from X in GaH2X, in the gas", "Loss of an alkene from OEt in Ga(OEt)Z2, in the gas"], "method": {"program": "The DFT code, in Gaussian basis sets, with all electrons and scalar relativity (X2C).", "structures": "Shapes, conformers and spins were searched with the learned potential OrbMol-v2. The lowest few of each spin were then relaxed in PBE0-D3(BJ), which also gave the harmonic vibrations. That used x2c-TZVPPall on C and H, and the energies' basis on other atoms.", "energies": "Single points on those structures, each with a search for lower electronic states, in x2c-TZVPPall (quadruple zeta from K on) with added diffuse functions, and with no counterpoise correction. Open shells are unrestricted, and so is a singlet where that lowers it. Each species has the spin that is lowest in ωB97M-V, which is the main method. ωB97M(2) is a double hybrid.", "CCSD(T)": "On restricted Hartree–Fock orbitals, in x2c-TZVPPall, plus MP2's change on going to x2c-QZVPPall with added diffuse functions. Hf to Hg instead have cc-pwCVTZ-PP and cc-pwCVQZ-PP, with core potentials. The valence is correlated, with any shells just under it, and the rest is frozen. It isn't extrapolated to a complete basis.", "thermal_terms": "An ideal gas at 1 bar, of rigid rotors with PBE0-D3(BJ)'s unscaled harmonic vibrations. The entropy of modes under about 100 cm⁻¹ is damped by Grimme's formula. Only one conformer counts, so entropies and free energies of floppy molecules are rough. All the methods share these terms, and the spin–orbit shift.", "charges_and_bond_orders": "Intrinsic charges and spin populations come from the DFT code's own form of intrinsic atomic orbitals, and bond orders are Wiberg–Mayer indices in similar orbitals.", "spin_orbit_coupling": "Only degenerate radicals' first-order lowering is counted, from their PBE0 orbitals, or for a free atom from the DFT code's built-in PBE atom."}, "check_against_measurements": "This kind of step is unchecked, as the check had no such case. On 16 measured enthalpies of reductive elimination (of H2, CH4, SiH4 or a halogen, mostly from groups 13 and 14), ωB97M-V is off by a mean of 11 kJ/mol (3.7%), and passes the marks that were set beforehand.", "check_of_the_search": "Of 139 random reactions that were searched again, with 2.5 times the effort and other random starts, 0 of 263 species and 2 of 32 saddles came out over 4 kJ/mol lower. The largest fall in a barrier was 41 kJ/mol (13%). The reaction enthalpies moved by a mean of 0.1 kJ/mol (0.04%). That leaves out 1 whose repeat hadn't ended.", "products_less_reactants": {"enthalpy_at_298_K_kJ_per_mol": {"ωB97M-V": 53.0, "PBE0-D3(BJ)": 65.9, "r²SCAN-D4": 60.5, "ωB97M(2)": 54.8, "CCSD(T)": 48.9}, "agreement": "The 5 values agree on its sign. They span 17 kJ/mol, or 32% of ωB97M-V's.", "its_parts_kJ_per_mol": {"ωB97M-V electronic energy": 64.2, "spin–orbit shift": 0.0, "PBE0-D3(BJ) zero-point energy": -14.6, "heating to 298 K": 3.4}, "PBE0-D3(BJ)_entropy_at_298_K_J_per_mol_K": 145, "ωB97M-V_Gibbs_energy_at_1_bar_kJ_per_mol": {"298 K": 10, "500 K": -21, "700 K": -51}, "D3(BJ)_dispersion's_part_of_PBE0's_value_kJ_per_mol": 6.4}, "barrier": {"path": "One step, in the reactant's spin, in which a hydrogen moves from the alkyl group's second carbon to the ligand's donor atom, whose bond to that group breaks. No other mechanism was searched, and one may be faster.", "search": "It's the lowest found in 24 tries with the learned potential OrbMol-v2, refined in PBE0-D3(BJ). It was followed downhill to both sides in PBE0-D3(BJ) too.", "check_against_measurements": "This kind of step is unchecked, as the check had no such case. A check on 9 measured activation energies (of β-hydride elimination from alkyls of B, Al and Ga, and of the decay of SiH4, Si2H6 and GeH4) missed its marks, as only 5 gave a saddle in PBE0. With ωB97M-V added for such saddles, 9 of the same cases give one, and ωB97M-V is off by a mean of 10 kJ/mol (6.3%), and most on Si2H6, whose saddle lies under its products. Its changes between like molecules are 83% off, and too few are clear for a verdict.", "from_the_separate_reactants_to_the_saddle_without_tunnelling": {"enthalpy_at_298_K_kJ_per_mol": {"ωB97M-V": 261.2, "PBE0-D3(BJ)": 256.4, "r²SCAN-D4": 244.1, "ωB97M(2)": 262.6, "CCSD(T)": 264.9}, "agreement": "The 5 values agree on its sign. They span 21 kJ/mol, or 8% of ωB97M-V's.", "its_parts_kJ_per_mol": {"ωB97M-V electronic energy": 282.4, "spin–orbit shift": 0.0, "PBE0-D3(BJ) zero-point energy": -22.1, "heating to 298 K": 0.8}, "PBE0-D3(BJ)_entropy_at_298_K_J_per_mol_K": 0, "ωB97M-V_Gibbs_energy_at_1_bar_kJ_per_mol": {"298 K": 261, "500 K": 261, "700 K": 260}, "D3(BJ)_dispersion's_part_of_PBE0's_value_kJ_per_mol": 0.4}, "saddle_in_PBE0-D3(BJ)": {"imaginary_wavenumber_cm⁻¹": 1783, "breaking": [{"bond": "C–H", "length_Å": 1.458, "order": 0.37}, {"bond": "O–C", "length_Å": 1.803, "order": 0.53}], "forming": [{"bond": "O–H", "length_Å": 1.204, "order": 0.43}], "moving_hydrogen's_intrinsic_charge_e": 0.34, "centre's_intrinsic_charge_e": 0.72, "atoms_Å": "Ga 0.000 0.000 0.000; H -1.195 -0.832 -0.519; H 0.025 0.992 1.188; C 3.668 -0.943 -1.645; C 3.328 0.064 -0.713; O 1.556 -0.233 -0.861; H 3.983 -0.641 -2.637; H 2.213 -0.966 -1.555; H 4.091 -1.868 -1.272; H 3.341 1.108 -1.003; H 3.452 -0.107 0.350"}}, "rates": {"method": "Transition-state theory for this one path, with no tunnelling or recrossing. It's capped where the step or its reverse would outrun the collisions of hard spheres 5 Å across. It's the forward rate alone, in the high-pressure limit, so a small molecule at a reactor's pressure can be far slower, and a surface far faster. The rates aren't checked against measurements, and an error of 10 kJ/mol changes one 8-fold at 300 °C. The methods share their entropies, whose error can be tenfold too, and isn't in the spread.", "200 °C": {"log10_of_the_rate_per_s": {"ωB97M-V": -15.8, "PBE0-D3(BJ)": -15.3, "r²SCAN-D4": -13.9, "ωB97M(2)": -16.0, "CCSD(T)": -16.2}, "spread_across_methods_in_powers_of_ten": 2.3, "in_ωB97M-V": {"set_by": "the saddle", "ΔH_kJ_per_mol": 262, "log10_of_the_prefactor_of_exp(−ΔH/RT)_per_s": 13.1}}, "300 °C": {"log10_of_the_rate_per_s": {"ωB97M-V": -10.7, "PBE0-D3(BJ)": -10.3, "r²SCAN-D4": -9.1, "ωB97M(2)": -10.8, "CCSD(T)": -11.0}, "spread_across_methods_in_powers_of_ten": 1.9, "in_ωB97M-V": {"set_by": "the saddle", "ΔH_kJ_per_mol": 263, "log10_of_the_prefactor_of_exp(−ΔH/RT)_per_s": 13.2}}, "400 °C": {"log10_of_the_rate_per_s": {"ωB97M-V": -7.1, "PBE0-D3(BJ)": -6.7, "r²SCAN-D4": -5.7, "ωB97M(2)": -7.2, "CCSD(T)": -7.4}, "spread_across_methods_in_powers_of_ten": 1.6, "in_ωB97M-V": {"set_by": "the saddle", "ΔH_kJ_per_mol": 263, "log10_of_the_prefactor_of_exp(−ΔH/RT)_per_s": 13.3}}}, "species": [{"species": "GaH2(OEt)", "name": "ethoxodihydridogallium", "formula": "C2H7GaO", "spin": "singlet", "starts_relaxed": {"by the learned potential": 32, "by DFT, until clearly higher": 2}, "in_PBE0-D3(BJ)": {"bonds_to_the_centre": [{"ligand": "H", "count": 1, "distances_Å": {"Ga–H": 1.55}, "bond_order": 0.91, "relaxed_force_constant_N_per_m": 230, "ligand's_intrinsic_charge_e": -0.17}, {"ligand": "H", "count": 1, "distances_Å": {"Ga–H": 1.539}, "bond_order": 0.94, "relaxed_force_constant_N_per_m": 242, "ligand's_intrinsic_charge_e": -0.15}, {"ligand": "OEt", "count": 1, "distances_Å": {"Ga–O": 1.776}, "bond_order": 0.9, "relaxed_force_constant_N_per_m": 369, "ligand's_intrinsic_charge_e": -0.42}], "angles_degrees": {"H–Ga–H": [130], "H–Ga–O": [114, 116]}, "centre's_charge_e": {"intrinsic": 0.74, "Bader": 1.38}, "dipole_moment_D": 1.1, "highest_filled_level_eV": -7.87, "orbital_gap_eV": 6.62, "zero_point_energy_kJ_per_mol": 219.6, "entropy_at_298_K_J_per_mol_K": 337, "strongest_harmonic_infrared_bands_[cm⁻¹,km/mol]": [[620, 94], [723, 120], [1145, 154], [1994, 117], [2042, 142]], "atoms_Å": "Ga 0.000 0.000 0.000; H -1.206 -0.663 0.714; H 0.627 -0.285 -1.376; C 1.240 0.981 3.239; C 0.402 1.685 2.194; O 0.790 1.318 0.891; H 0.974 1.319 4.243; H 2.300 1.180 3.075; H 1.085 -0.100 3.193; H -0.661 1.471 2.370; H 0.527 2.769 2.284"}}, {"species": "GaH2(OH)", "name": "dihydrido(hydroxo)gallium", "formula": "H3GaO", "spin": "singlet", "starts_relaxed": {"by the learned potential": 24, "by DFT, until clearly higher": 3}, "in_PBE0-D3(BJ)": {"bonds_to_the_centre": [{"ligand": "H", "count": 2, "distances_Å": {"Ga–H": 1.54}, "bond_order": 0.94, "relaxed_force_constant_N_per_m": 242, "ligand's_intrinsic_charge_e": -0.16}, {"ligand": "OH", "count": 1, "distances_Å": {"Ga–O": 1.781}, "bond_order": 0.92, "relaxed_force_constant_N_per_m": 371, "ligand's_intrinsic_charge_e": -0.44}], "angles_degrees": {"H–Ga–H": [129], "H–Ga–O": [113, 117]}, "centre's_charge_e": {"intrinsic": 0.78, "Bader": 1.39}, "dipole_moment_D": 1.5, "highest_filled_level_eV": -8.58, "orbital_gap_eV": 7.33, "zero_point_energy_kJ_per_mol": 70.8, "entropy_at_298_K_J_per_mol_K": 263, "strongest_harmonic_infrared_bands_[cm⁻¹,km/mol]": [[472, 96], [682, 174], [854, 101], [1998, 145], [2044, 126]], "atoms_Å": "Ga 0.000 0.000 0.000; H 0.394 -1.462 -0.280; H 0.670 1.308 -0.489; O -1.439 0.155 1.039; H -1.697 1.058 1.222"}}, {"species": "C2H4", "name": "ethylene", "formula": "C2H4", "smiles": "C=C", "spin": "singlet"}], "run_times": ["search over shapes, conformers and spins, with the learned potential OrbMol-v2, 3 runs (5 to 11 atoms): 14 to 56 s each on 4 vCPUs (AMD EPYC, Intel Xeon).", "PBE0-D3(BJ) relaxations and vibrations, in the DFT code, 3 runs (5 to 11 atoms): 10 to 125 s each on 4 vCPUs (AMD EPYC).", "single points in four functionals, with PBE0's charges and bond orders, in the DFT code, 4 runs (5 to 11 atoms): 17 to 94 s each on 4 vCPUs (AMD EPYC).", "CCSD(T) in a triple-zeta basis, and MP2 in a quadruple-zeta one, in the DFT code, 2 runs (11 atoms): 30 to 33 s each on 16 vCPUs (AMD EPYC).", "CCSD(T) in a triple-zeta basis, and MP2 in a quadruple-zeta one, in the DFT code, 2 runs (5 to 6 atoms): 5 to 12 s each on 4 vCPUs (AMD EPYC).", "search for the saddle point, with the learned potential OrbMol-v2 (11 atoms): 148 s on 4 vCPUs (Intel Xeon).", "PBE0-D3(BJ) saddle search and vibrations, in the DFT code (11 atoms): 303 s on 4 vCPUs (AMD EPYC)."]}